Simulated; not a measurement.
{"material": "amorphous Al₇₂Ti₁₅Te₁₃ oxide", "family": "optical oxide films and glasses", "design": {"base": "Al", "second": "Te", "second_percent": 13, "third": "Ti", "third_percent": 15, "fourth": null, "fourth_percent": 0}, "nominal_atomic_percent": {"Al": 27.27, "O": 62.12, "Te": 4.92, "Ti": 5.68}, "method": "One cell of this glass, which learned potentials quenched from the melt and DFT then relaxed. One cell's values scatter about the glass's. Springs kept the hot anions from pairing. So fast a quench leaves more disorder than a real glass has, and the composition may really crystallise or unmix. VASP then calculated the cells in r²SCAN+rVV10 at one k-point, without spin. A learned potential proposes how the ions follow a strain or a field, and directions in which it slides are pinned. That can leave one cell's modulus a fifth too high. The moduli are Voigt's averages, an upper bound. Neighbours are counted within 1.32 times the cation's usual distance to its three nearest anions, and their means are over the cations. The mean bond length averages each kind of bond's median. The formation energy is from the elements' crystals and molecules, with no correction. The electrons' responses are plain r²SCAN's. The spectrum is of independent electrons on a finer mesh, with the empty bands raised by HSE06's shift. Tauc's line is fitted where α is 30,000 to 200,000 per cm, and no gap is given where it ends well below the cells' lowest transitions. The index is at 633 nm, from ε∞ in a finite field, with that spectrum's dispersion.", "check_against_measurements": {"summary": "Against measurements on dense films and bulk glasses of oxides and oxynitrides, this method's mean error, and its root-mean-square error in a change, were: density 1% low and 5% (45 cases); Young's modulus 18% low and 21% (29 cases); index 1% high and 3% (34 cases); dielectric constant κ 3% low and 37% (76 cases); Tauc gap 13% low and 23% (31 cases, and 1 with no value). Over amorphous materials of all sorts, they were 1% high and 2% for 50 bond lengths, and 1% high and 13% for 53 coordination numbers. No formation energy or thermal conductivity was compared.", "properties": {"density": {"bar": "met", "least_change_taken_as_resolved": "12%"}, "Young's modulus": {"bar": "missed, with an error in a change of 21% (23% among films), against a bar of 11% and 64% for predicting no change", "least_change_taken_as_resolved": "26%"}, "refractive index": {"bar": "missed, with an error in a change of 4.1% among films, against a bar of 3.5% and 19% for predicting no change", "least_change_taken_as_resolved": "7%"}, "dielectric constant κ": {"bar": "missed, with an error in a change of 37% (45% among films), against a bar of 15% and 90% for predicting no change", "least_change_taken_as_resolved": "57%"}, "Tauc gap": {"bar": "missed, with an error in a change of 23%, against a bar of 9% and 39% for predicting no change", "least_change_taken_as_resolved": "26%"}, "mean bond length": {"bar": "missed, with an error in a change of 2.7% among films, against a bar of 2% and 22% for predicting no change", "least_change_taken_as_resolved": "4%"}, "mean coordination number": {"bar": "missed, with an error in a change of 13% (15% among films), against a bar of 10% and 69% for predicting no change", "least_change_taken_as_resolved": "17%"}}}, "atoms_in_the_cell": {"Al": 28, "O": 64, "Te": 5, "Ti": 6}, "density_g_per_cm3": 3.801, "youngs_modulus_gpa": 132.158, "mean_coordination": 4.846, "mean_bond_length_angstrom": 1.867, "formation_energy_ev_per_atom": -2.914, "bulk_modulus_gpa": 110.204, "shear_modulus_gpa": 50.825, "failures": [], "structure_from_the_learned_potential": {"cubic_cell_side_angstrom": 10.594, "positions_angstrom": {"Al": [[5.259, 7.758, 7.37], [10.119, 4.938, 7.692], [5.82, 9.893, 5.584], [0.355, 5.401, 1.841], [6.44, 1.737, 1.13], [5.586, 2.423, 6.405], [7.015, 1.256, 4.267], [5.533, 3.752, 3.953], [4.464, 10.478, 2.885], [8.597, 3.235, 5.814], [0.404, 7.949, 10.494], [7.338, 6.131, 3.371], [2.763, 3.405, 5.816], [2.252, 5.493, 3.646], [0.547, 1.805, 6.864], [4.832, 3.135, 8.827], [3.628, 0.873, 0.011], [1.62, 10.056, 1.758], [3.353, 6.359, 9.581], [2.934, 9.24, 8.639], [7.122, 5.134, 7.968], [9.111, 0.072, 6.795], [7.25, 9.075, 2.613], [5.758, 10.568, 8.724], [0.532, 0.296, 9.645], [8.293, 8.538, 5.112], [9.915, 5.718, 4.765], [9.21, 5.404, 10.097]], "O": [[2.194, 5.482, 8.442], [3.295, 3.301, 7.621], [10.258, 3.779, 1.822], [1.969, 1.748, 5.817], [4.262, 6.958, 0.579], [1.975, 7.084, 10.397], [3.613, 2.481, 9.959], [7.701, 10.516, 5.646], [6.997, 2.837, 5.339], [9.28, 4.091, 4.448], [6.547, 8.243, 5.264], [1.95, 0.576, 0.421], [8.754, 9.306, 3.557], [9.383, 8.485, 9.818], [5.446, 1.581, 7.984], [8.28, 1.885, 1.314], [0.083, 6.056, 6.351], [0.787, 3.644, 7.148], [9.432, 0.225, 8.588], [1.469, 8.123, 5.16], [3.312, 1.198, 3.423], [7.407, 5.238, 9.871], [7.824, 4.897, 2.192], [0.267, 10.573, 6.263], [10.108, 6.358, 0.639], [3.9, 7.705, 8.547], [6.022, 3.178, 0.094], [3.277, 9.364, 2.021], [5.934, 3.927, 7.633], [6.471, 7.536, 2.71], [9.009, 8.707, 6.759], [6.727, 0.732, 10.154], [10.042, 0.224, 0.457], [6.472, 2.539, 2.943], [0.513, 0.238, 2.888], [7.17, 9.29, 8.954], [4.477, 9.268, 4.347], [4.133, 10.233, 9.482], [8.058, 9.678, 1.24], [9.264, 6.342, 8.556], [1.274, 9.268, 9.304], [3.444, 6.837, 3.37], [4.782, 0.952, 1.353], [8.779, 1.518, 3.668], [2.758, 9.773, 6.98], [4.461, 3.343, 5.313], [4.3, 7.099, 6.021], [2.453, 5.344, 5.481], [2.123, 3.655, 3.941], [5.939, 5.476, 4.187], [4.601, 4.981, 9.638], [8.575, 6.799, 4.486], [0.501, 5.951, 3.536], [5.423, 9.51, 7.254], [8.511, 4.512, 7.023], [5.466, 0.979, 5.285], [4.343, 3.915, 2.554], [9.396, 1.891, 6.553], [0.983, 8.459, 1.5], [2.117, 5.462, 1.804], [10.158, 4.175, 9.317], [6.732, 6.86, 7.794], [6.316, 10.475, 3.123], [1.151, 1.545, 8.538]], "Te": [[1.929, 10.21, 5.372], [2.85, 2.735, 2.425], [1.834, 3.5, 8.94], [1.953, 6.871, 6.541], [5.854, 5.009, 0.542]], "Ti": [[9.387, 0.241, 2.372], [2.847, 7.432, 1.527], [8.351, 10.349, 10.125], [4.935, 7.403, 4.34], [8.386, 7.999, 8.344], [8.719, 3.228, 2.553]]}}, "structure_relaxed_by_dft": {"cubic_cell_side_angstrom": 10.572, "positions_angstrom": {"Al": [[5.249, 7.728, 7.353], [10.115, 4.926, 7.684], [5.8, 9.873, 5.572], [0.36, 5.381, 1.827], [6.421, 1.746, 1.136], [5.553, 2.422, 6.39], [6.994, 1.257, 4.255], [5.515, 3.745, 3.945], [4.454, 10.461, 2.894], [8.566, 3.236, 5.803], [0.393, 7.924, 10.474], [7.333, 6.12, 3.34], [2.736, 3.419, 5.811], [2.253, 5.477, 3.631], [0.536, 1.803, 6.856], [4.847, 3.116, 8.824], [3.627, 0.859, 0.017], [1.627, 10.03, 1.764], [3.338, 6.335, 9.557], [2.929, 9.219, 8.61], [7.105, 5.125, 7.938], [9.081, 0.072, 6.773], [7.238, 9.06, 2.607], [5.749, 10.527, 8.709], [0.543, 0.29, 9.627], [8.277, 8.505, 5.111], [9.895, 5.7, 4.749], [9.174, 5.383, 10.076]], "O": [[2.169, 5.447, 8.447], [3.288, 3.287, 7.619], [10.274, 3.747, 1.831], [1.967, 1.744, 5.808], [4.263, 6.932, 0.56], [1.967, 7.071, 10.375], [3.612, 2.457, 9.93], [7.666, 10.496, 5.634], [6.965, 2.84, 5.322], [9.263, 4.073, 4.435], [6.531, 8.219, 5.252], [1.95, 0.56, 0.418], [8.738, 9.282, 3.565], [9.356, 8.485, 9.827], [5.452, 1.567, 7.969], [8.262, 1.887, 1.305], [0.09, 6.039, 6.329], [0.8, 3.631, 7.134], [9.4, 0.22, 8.567], [1.469, 8.11, 5.145], [3.294, 1.201, 3.419], [7.371, 5.237, 9.833], [7.851, 4.901, 2.165], [0.262, 10.558, 6.245], [10.079, 6.339, 0.636], [3.878, 7.676, 8.513], [6.007, 3.171, 0.067], [3.283, 9.339, 2.014], [5.92, 3.918, 7.608], [6.458, 7.522, 2.692], [8.989, 8.692, 6.755], [6.698, 0.723, 10.149], [10.025, 0.234, 0.452], [6.463, 2.548, 2.929], [0.527, 0.249, 2.886], [7.144, 9.266, 8.964], [4.47, 9.248, 4.342], [4.129, 10.194, 9.472], [8.062, 9.674, 1.251], [9.28, 6.347, 8.551], [1.268, 9.239, 9.277], [3.433, 6.828, 3.358], [4.761, 0.969, 1.366], [8.759, 1.505, 3.664], [2.764, 9.809, 6.968], [4.435, 3.348, 5.301], [4.298, 7.058, 6.004], [2.431, 5.338, 5.466], [2.112, 3.642, 3.922], [5.932, 5.467, 4.157], [4.583, 4.957, 9.615], [8.552, 6.777, 4.478], [0.499, 5.934, 3.517], [5.409, 9.476, 7.24], [8.498, 4.529, 6.993], [5.435, 0.98, 5.264], [4.322, 3.892, 2.542], [9.361, 1.894, 6.546], [0.978, 8.438, 1.504], [2.123, 5.444, 1.785], [10.098, 4.141, 9.298], [6.73, 6.852, 7.78], [6.305, 10.464, 3.111], [1.152, 1.529, 8.517]], "Te": [[1.929, 10.223, 5.369], [2.832, 2.724, 2.417], [1.851, 3.478, 8.938], [1.932, 6.867, 6.511], [5.83, 4.995, 0.525]], "Ti": [[9.375, 0.241, 2.377], [2.842, 7.417, 1.514], [8.337, 10.354, 10.112], [4.934, 7.375, 4.328], [8.377, 7.992, 8.348], [8.72, 3.223, 2.541]]}}, "run_times": ["melt and quench on the learned potential PET-MAD-S 1.6, 6 runs (100 to 103 atoms): 3,271 to 4,920 s each on 4 vCPUs (AMD EPYC, Intel Xeon).", "r²SCAN+rVV10 relaxation in VASP, 6 runs (100 to 103 atoms): 295 to 1,176 s each on 16 vCPUs (AMD EPYC, Intel Xeon).", "r²SCAN response to a field in VASP, 4 runs (100 to 103 atoms): 677 to 1,210 s each on 16 vCPUs (AMD EPYC, Intel Xeon).", "r²SCAN+rVV10 force constants in VASP, 4 runs (100 to 103 atoms): 484 to 723 s each on 16 vCPUs (AMD EPYC, Intel Xeon).", "r²SCAN+rVV10 elastic constants in VASP, 6 runs (100 to 103 atoms): 772 to 1,123 s each on 16 vCPUs (AMD EPYC, Intel Xeon).", "HSE06 levels in VASP, 4 runs (100 to 103 atoms): 116 to 171 s each on 16 vCPUs (AMD EPYC, Intel Xeon).", "r²SCAN optical spectrum in VASP, 4 runs (100 to 103 atoms): 434 to 626 s each on 16 vCPUs (AMD EPYC, Intel Xeon)."]}